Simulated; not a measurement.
{"formula": "Cs4AmO5", "space_group": "I4", "property": "relaxed structure and formation energy", "method": {"name": "r²SCAN", "program": "dft", "known_error": "On compounds of Pa to Cm in our tests, with or without rVV10, it missed over 50 measured formation enthalpies by 0.07 to 0.08 eV per atom and 147 volumes by 2.2% on average."}, "notes": ["DFT took every step of the relaxation. No distortion of lower symmetry was looked for, except any that an order of spins or orbitals brings, so the crystal may be unstable against one.", "The values with spin–orbit coupling rest on a further run, with no atom moved and the spins started along c. All the others leave it out. With Pa to Cm we haven't tested the coupling's effect on the formation energy against measurement, and it can differ much between functionals and between programs.", "The hull is built from a list of measured and predicted phases of these elements, in the same method. Most of those were relaxed by a learned potential and then loosely by DFT, which in a few left the potential's cell as it was.", "In our tests the cohesive energies of Th to Cm missed by up to 1 eV per atom.", "The density takes Am's mass number as 243.", "A label such as O1 counts that element's sites, in the structure's order.", "The formation energy is relative to bcc Cs, distorted double hcp Am (antiferromagnetic in r²SCAN, unlike the real metal) and O₂ molecules.", "Nearly all the compounds of Am from which the hull is built are copies of like elements' compounds, so a missing competing phase is likelier than usual.", "A partly filled 5f shell has several states in r²SCAN, and a calculation can end in one that is up to 0.1 eV per atom above the lowest, with another gap and another ranking of the magnetic orders. In our tests against measurement, r²SCAN bound trivalent americium too weakly, by about 0.8 eV for each Am atom, and tetravalent by 0.4. So it can make americium divalent where it really isn't.", "The moments on americium are the spins alone, without the orbital moment, which opposes the spin and is usually as large or larger. The real moments on americium, and their order, may be quite different, or they may vanish.", "Americium has no stable isotope, so this crystal is radioactive.", "Its gap is called direct or indirect in the zone of the magnetic cell, which is twice as large as the crystal's primitive cell and folds its bands. r²SCAN puts the filled 5f levels of americium too high and the empty ones too low, so the real gap may be much wider than r²SCAN's, as it was by 1.5 to 2 eV in our tests of three dioxides.", "r²SCAN can choose the wrong magnetic order, or give one to a crystal that really has none."], "structure": {"cell": {"a": 9.079, "c": 5.782}, "sites": [["Cs", "8c", 0.095, 0.2978, 0], ["Am", "2a", 0, 0, 0.4794], ["O", "2a", 0, 0, 0.1107], ["O", "8c", 0.0735, 0.2061, 0.4956]], "relaxed_in": "r²SCAN", "before_relaxation": {"source": "a guess, made by putting other elements into another crystal's structure, with its cell estimated from like compounds, by learned potentials and a fit to DFT's volumes", "left_out_as_compressed": true, "compared_with": "the relaxed cell, which is over 3% larger"}}, "values": {"formation_energy_eV_per_atom": -1.855, "energy_above_hull_meV_per_atom": 30, "cohesive_energy_eV_per_atom": 3.78, "band_gap_eV": 0.83, "gap_is_direct": false, "least_direct_gap_eV": 0.85, "density_g_per_cm3": 5.96, "volume_Å3_per_atom": 23.83, "magnetic_order": "antiferromagnetic", "kind_of_order_is_decided_in_this_method": true, "net_moment_μB_per_formula_unit": 0.0, "formation_energy_with_spin_orbit_eV_per_atom": -1.941, "band_gap_with_spin_orbit_eV": 0.88, "dimensions_of_bonding": 3, "is_polar": true, "nearest_neighbours_Å": {"Am–O": 1.99, "Cs–O": 2.91}, "neighbours": {"Cs": "6 O (5 at 2.91 to 3.09 and 1 at 3.72 Å) [4 more O at 4.45 to 4.57 Å]", "Am": "5 O (4 at 1.99 and 1 at 2.13 Å) [AmO₅ square pyramid]", "O1": "1 Am at 2.13 Å and 4 Cs at 2.91 Å", "O2": "1 Am at 1.99 Å and 5 Cs (4 at 2.99 to 3.09 and 1 at 3.72 Å)"}, "shortest_distances_of_other_pairs_Å": {"Cs–Am": 3.97}, "lowest_mixture_of_other_formulas": [{"formula": "Cs6AmO6", "space_group": "R-3", "share_of_atoms": 0.65, "formation_energy_eV_per_atom": -1.74, "structure_is_by_analogy": true}, {"formula": "Cs2AmO4", "space_group": "I4/mmm", "share_of_atoms": 0.35, "formation_energy_eV_per_atom": -2.118, "structure_is_by_analogy": true}], "energy_above_that_mixture_meV_per_atom": 17}, "notes_on_the_results": {"notes": ["The crystal lies 30 meV per atom above another structure of this formula, one built by analogy with a form of K₄UO₅, in space group P-1. That structure has a formation energy of −1.885 eV per atom and 23.1 Å³ per atom, and is listed with 20 atoms in its primitive cell. On its own mesh of k-points, that structure's gap is 0.5 eV in r²SCAN (a full calculation may find another magnetic order, and a gap that differs by about 1 eV).", "The relaxed crystal is itself among the listed phases, one built by analogy with a form of Cs₄NpO₅."]}, "run_times": {"relaxation_and_ground_state": ["r²SCAN single point, 5 runs (10 atoms, spin-polarised): from 39 s (96 k-points, light settings) to 2.1 min (160 k-points) on 4 vCPUs (Intel Xeon), summing to 6.4 min.", "r²SCAN single point, 8 runs (spin-polarised): from 15 s (20 atoms, 48 k-points, light settings) to 4.0 min (20 atoms, 96 k-points) on 16 vCPUs (Intel Xeon), summing to 13 min.", "r²SCAN relaxation (10 atoms, 96 k-points, spin-polarised, 9 steps): 1.9 min on 16 vCPUs (Intel Xeon).", "r²SCAN single point with band energies, 3 runs (20 atoms, spin-polarised): from 7.9 min (36 k-points, bands at 13 k-points) to 18 min (96 k-points, bands at 189 k-points) on 16 vCPUs (Intel Xeon), summing to 42 min.", "r²SCAN+SOC single point with band energies (20 atoms, 36 k-points, bands at 13 k-points): 13 min on 16 vCPUs (Intel Xeon).", "Together these used 19 vCPU-hours."]}}